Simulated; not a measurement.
{"formula": "Zr2MnFe", "space_group": "P4/mmm", "property": "Bader charges", "method": {"name": "r²SCAN, with Bader's analysis of the density", "program": "our DFT code", "known_error": "In our tests on over 100 crystals, our DFT code's and VASP's mean charges of an element differed by 0.01 e in the median, and by about 0.3 e at most, in perchlorates, where our DFT code's match a calculation with all the electrons."}, "notes": ["A Bader charge is not an oxidation state: in a salt it's usually smaller, and in an alloy it also counts how the atoms share the space.", "Our own script averages the atoms' charges, and gives any maximum of the density on a bond between two like atoms of a non-metal or metalloid to those atoms.", "Electrons between the atoms, as in an electride, count as an atom's unless the density has a maximum there.", "The remaining notes are on the crystal's structure and ground state.", "r²SCAN puts the magnetic metals Cr, Fe and Co too low in energy beside many of their compounds, so one that has been made can seem unstable, most of all where that element is among its competing phases.", "r²SCAN can give a metal moments that are too large, or that the real one lacks, and can choose the wrong order."], "structure": {"cell": {"a": 3.248, "c": 6.726}, "sites": [["Zr", "2g", 0, 0, 0.2668], ["Mn", "1c", 0.5, 0.5, 0], ["Fe", "1d", 0.5, 0.5, 0.5]], "relaxed_in": "r²SCAN", "starting_structure": "a calculated one from the Alexandria database"}, "values": {"mean_charges_e": {"Zr": 1.08, "Mn": -0.88, "Fe": -1.28}, "mean_basin_volumes_Å3": {"Zr": 16.0, "Mn": 20.1, "Fe": 18.9}}, "ground_state": {"method": "r²SCAN", "program": "our DFT code", "energy_above_hull_meV_per_atom": 114, "magnetic_order": "ferrimagnetic"}, "run_times": {"this_property": ["Our DFT code, r²SCAN single point with Bader charges (4 atoms, 2,800 k-points, spin-polarised): 72 s on 4 vCPUs (AMD EPYC)."]}}